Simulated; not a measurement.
{"formula": "NbV3O10", "space_group": "P-4m2", "property": "lattice thermal conductivity", "of": {"temperature_K": 300}, "method": {"name": "harmonic phonons by finite displacements in r²SCAN+rVV10", "program": "Our DFT code for the forces and phonopy 4.13 for the interpolation, with our own scripts for the force constants and sums", "known_error": "In our tests of r²SCAN, 11 of 136 crystals with a measured structure had an imaginary mode, and in 7 crystals whose lowest mode was at 20i to 73i cm⁻¹, VASP's lay within 9 cm⁻¹ of it."}, "notes": ["The remaining notes are on the crystal's structure and ground state.", "The gap in r²SCAN+rVV10 is typically 20 to 30% too narrow, by our tests."], "caution": "Some of these results are doubtful; see the notes after them.", "values": {"conductivity_W_per_m_K": null}, "structure": {"cell": {"a": 6.606, "c": 4.111}, "sites": [["Nb", "1a", 0, 0, 0], ["V", "1b", 0.5, 0.5, 0], ["V", "2g", 0, 0.5, 0.1527], ["O", "2g", 0, 0.5, 0.7663], ["O", "4j", 0.2278, 0, 0.7417], ["O", "4k", 0.2836, 0.5, 0.2299]], "relaxed_in": "r²SCAN+rVV10", "starting_structure": "a calculated one from the Materials Project"}, "ground_state": {"method": "r²SCAN+rVV10", "program": "our DFT code", "energy_above_hull_meV_per_atom": 98, "magnetic_order": "none"}, "notes_on_the_results": {"notes": ["No conductivity was calculated, since the Boltzmann equation needs every phonon to be real.", "There are imaginary modes at 6 of the 6 wavevectors that were calculated. The lowest calculated mode is 157i cm⁻¹ at M. It has 71% of its kinetic energy on O and 29% on V, and moves the atoms mostly perpendicular to c. O moves furthest. So the crystal would distort at 0 K, unless zero-point motion prevents it. Heat can make such a structure stable, which harmonic phonons can't show."]}, "run_times": {"this_property": ["Our DFT code, r²SCAN+rVV10 single point (14 atoms, 128 k-points): 23 s on 4 vCPUs (AMD EPYC).", "Our DFT code, r²SCAN+rVV10 single point, 62 runs: from 8 s (14 atoms, 128 k-points) to 34 s (28 atoms, 4×4×4 k-mesh) on 16 vCPUs, summing to 20 min.", "Our DFT code, r²SCAN DFPT permittivity and Born charges with their ground state (14 atoms, 80 k-points, further k-points of its own for the field's response): 22 s on 16 vCPUs (AMD EPYC).", "phonopy, phonon spectrum and thermal properties from given force constants (14 atoms): 2 s on 4 vCPUs (AMD EPYC).", "phonopy, phonon density of states from given force constants (14 atoms): 2 s on 4 vCPUs (AMD EPYC).", "Together these used 5.4 vCPU-hours."]}}